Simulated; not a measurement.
{"formula": "Na3PaSn2Se6", "space_group": "C2/m", "property": "Mössbauer parameters", "of": {"nucleus": "119Sn"}, "method": {"name": "r²SCAN+rVV10", "program": "dft", "known_error": "In our tests its isomer shifts missed 27 measured ones by 0.12 mm/s on average, and its splittings were typically a quarter off, and too large for tin(II)."}, "notes": ["The parameters are for atoms at rest. Velocities are for the γ ray of 23.87 keV. The splitting has the sign of eQVzz, for the excited level's tabulated quadrupole moment Q of −132 mb (Stone, IAEA, INDC(NDS)-0833, 2021).", "The isomer shift is against CaSnO₃ or SnO₂, from the density at the nucleus by a straight line that is fitted to the measured shifts of 27 sites. How well it ranks similar crystals hasn't been tested.", "Spin–orbit coupling is left out, which can move the gradients at and beside Pa and Sn. In our tests it moved some heavy elements' by next to nothing, and Bi's in Bi₂Se₃ by over half.", "The remaining notes are on the crystal's structure and ground state.", "Few compounds of Pa have been made, so a missing competing phase is likelier than usual.", "With spin–orbit coupling a gap in r²SCAN+rVV10 is usually too narrow, so it needn't be nearer the real one than the gap without."], "caution": "The crystal's structure or ground state is in some doubt; see the notes after the results.", "values": {"sites": {"Sn": {"isomer_shift_mm_per_s": 3.86, "quadrupole_splitting_mm_per_s": 0.04, "Vzz_1e21_V_per_m2": -0.51, "asymmetry": 0.56, "Vzz_axis": "at 54° to its shortest bond (to Se)"}}}, "structure": {"cell": {"a": 7.366, "b": 12.768, "c": 7.133, "beta": 110.26}, "sites": [["Na", "2a", 0, 0, 0], ["Na", "4g", 0, 0.3258, 0], ["Pa", "2d", 0, 0.5, 0.5], ["Sn", "4h", 0, 0.1651, 0.5], ["Se", "4i", 0.2648, 0, 0.7329], ["Se", "8j", 0.2352, 0.3432, 0.7347]], "relaxed_in": "r²SCAN+rVV10", "starting_structure": "a calculated one from the Alexandria database"}, "ground_state": {"method": "r²SCAN+rVV10", "program": "dft", "energy_above_hull_meV_per_atom": 2, "magnetic_order": "none"}, "notes_on_the_results": {"notes": ["By Löwdin's projections, Sn's valence shell holds 1.91 s and 1.67 p electrons, of which the p orbital along the axis of Vzz holds 0.57 electrons, and the two across it 0.55 each on average. These counts move charge from anions to cations, so they compare only between sites with like neighbours, and to about 0.03 electron. In our tests an imbalance of under 0.2 electron followed the gradient poorly. In a few test crystals an s electron was worth about +3.6 mm/s of shift, and a p electron −0.4.", "The remaining notes are on the crystal's structure and ground state.", "At its size, the gap in r²SCAN+rVV10 is typically 20 to 40% too narrow, by our tests, and can be under half the real one."]}, "run_times": {"this_property": ["r²SCAN+rVV10 single point with electric field gradients (12 atoms, 135 k-points): 18 s on 16 vCPUs (Intel Xeon).", "r²SCAN+rVV10 single point (12 atoms, 135 k-points): 27 s on 16 vCPUs (Intel Xeon).", "Together these used 12 vCPU-minutes."]}}